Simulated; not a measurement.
{"formula": "CePaN2Te", "space_group": "I4mm", "property": "orbital make-up of the electronic states", "method": {"name": "r²SCAN, with Löwdin's projections of the states", "program": "our DFT code", "known_error": "In our tests on 61 crystals, our DFT code and VASP agreed within 0.05 eV on a centre and 1 point on a share nine times in ten, but another choice of orbitals often changes a share by 10 to 60% of itself, and typically moves a centre by 0.1 eV, or by 0.3 for an early metal's d and 0.7 for a metal's p."}, "notes": ["Our DFT code projects the states on free atoms' orbitals, made orthogonal by Löwdin's method, and our own script averages over energy, so counts and shares are approximate.", "A shell's centre is the mean energy of the middle 80% of its filled states, over all its element's atoms, and its marks are the means around their 10% and 90% points. Its count includes its share of the bonds, so a formally empty shell has one too.", "What a shell has below the lowest energy that is counted, as in the 2s bands of N, O and F, is left out, so its count can be short.", "Energies are from the valence-band top, and states are counted down to −12 eV, or −17 for Te 5s. A shell may have gaps between its marks, so its centre is a mean and needn't be a level. Weight in a distant band can pull a mark far out, and the centre too.", "In reality the 5f states of Pa are much changed by spin–orbit coupling and by correlation, which are left out, so their figures are only a rough guide.", "The shares of the highest filled and the lowest empty state are means over any states that are degenerate with them. Those within 0.3 eV can differ, since a flatter band nearby can outweigh that state.", "The rest of the states lies in shells that aren't named, such as most elements' outer s, or in no orbital, as between the atoms. Most metals' empty p shells aren't projected on, so their neighbours' counts and shares take in part of that weight.", "The d shells of Ce and Pa are wide enough to take in part of the neighbours' states, so their weight in the filled states can be too high.", "These states are calculated without spin–orbit coupling, which would split Ce 4f and Te 5p, and could mix or swap the make-up of the band edges.", "The remaining notes are on the crystal's structure and ground state.", "Few compounds of Pa have been made, so a missing competing phase is likelier than usual.", "r²SCAN leaves the 4f electron of trivalent Ce at the Fermi level, which can make an insulator a metal. A partly filled 4f shell has several states in r²SCAN, and a calculation can end in one that is up to 0.1 eV per atom above the lowest.", "The ground state's two gaps alone don't show whether spin–orbit coupling has inverted the bands.", "Beside the open 4f shell of trivalent Ce, Eu or Yb, the gap in r²SCAN usually opens at the 4f levels, and was 4 to 8 times too narrow in our tests on five oxides.", "r²SCAN can choose the wrong magnetic order, or give one to a crystal that really has none."], "caution": "The crystal's structure or ground state is in some doubt; see the notes after the results.", "structure": {"cell": {"a": 4.001, "c": 12.88}, "sites": [["Ce", "2a", 0, 0, 0], ["Pa", "2a", 0, 0, 0.3235], ["N", "4b", 0, 0.5, 0.3971], ["Te", "2a", 0, 0, 0.6619]], "relaxed_in": "r²SCAN", "starting_structure": "a calculated one from the Alexandria database"}, "values": {"filled_shells": {"Ce 5d": {"electrons_per_atom": 1.5, "centre_eV": -3.94, "lower_mark_eV": -6.3, "upper_mark_eV": -2.5}, "Ce 4f": {"electrons_per_atom": 1.2, "centre_eV": -0.54, "lower_mark_eV": -3.2, "upper_mark_eV": 0.0}, "Pa 6d": {"electrons_per_atom": 2.0, "centre_eV": -4.4, "lower_mark_eV": -6.7, "upper_mark_eV": -3.0}, "Pa 5f": {"electrons_per_atom": 1.6, "centre_eV": -3.07, "lower_mark_eV": -4.6, "upper_mark_eV": -1.7}, "N 2p": {"electrons_per_atom": 3.7, "centre_eV": -3.8, "lower_mark_eV": -5.0, "upper_mark_eV": -2.5}, "Te 5s": {"electrons_per_atom": 1.7, "centre_eV": -11.62, "lower_mark_eV": -11.9, "upper_mark_eV": -10.6}, "Te 5p": {"electrons_per_atom": 4.5, "centre_eV": -3.14, "lower_mark_eV": -4.9, "upper_mark_eV": -1.9}}, "shares_within_0.3_eV_of_the_valence_band_top_percent": {"Ce 4f": 86, "Pa 5f": 7, "Ce 5d": 3, "Pa 6d": 2, "the rest": 1}, "shares_within_0.3_eV_of_the_conduction_band_bottom_percent": {"Pa 5f": 76, "Ce 4f": 9, "Ce 5d": 6, "Pa 6d": 4, "Te 5p": 1, "N 2p": 1, "the rest": 3}, "shares_of_the_highest_filled_state_percent": {"Ce 4f": 94, "Pa 5f": 3, "Pa 6d": 1, "Ce 5d": 1}, "shares_of_the_lowest_empty_state_percent": {"Pa 5f": 61, "Ce 5d": 14, "Ce 4f": 11, "Pa 6d": 10, "the rest": 3}, "other_spins_edge_below_the_valence_band_top_eV": 1.31, "other_spins_edge_above_the_conduction_band_bottom_eV": 0.1, "top_and_bottom_have_opposite_spins": false}, "ground_state": {"method": "r²SCAN", "program": "our DFT code", "energy_above_hull_meV_per_atom": 0, "magnetic_order": "ferromagnetic", "kind_of_order_is_decided_in_this_method": false}, "notes_on_the_results": {"notes": ["The remaining notes are on the crystal's structure and ground state.", "The magnetic order is undecided, since an order that lay near or below parallel spins in rougher runs has no final run on this structure.", "A distortion to a lower symmetry strains the crystal by up to 0.4% and shifts atoms by up to 0.01 Å, which is averaged out in the structure that is given."]}, "run_times": {"this_property": ["Our DFT code, r²SCAN single point with density of states (10 atoms, 256 k-points, 1,800-point k-mesh for the density of states, spin-polarised): 9.1 min on 16 vCPUs (Intel Xeon)."]}}